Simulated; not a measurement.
{"material": "amorphous SiO₂/largely crystalline HfO₂ with an oxide layer of 75% Zr and 25% B", "family": "dipole layers between amorphous silica and largely crystalline hafnia", "design": {"dopant": "B", "codopant": "Zr", "share": 75}, "added_cations_1e14_per_cm2": {"B": 1.81, "Zr": 5.44}, "method": "Learned potentials made this structure. NEP89 quenched the two films, and PET-MAD relaxed them, and then, with every mass set to 25 u, melted the middle of the stack at 5000 K, held it at 3200 K for 4.5 ps, cooled it to 1400 K in 9 ps and then to 100 K, and relaxed it. r²SCAN at 500 eV (PAW, Γ point, dipole correction) then relaxed it for up to 12 steps, towards 0.12 eV/Å. Atoms tagged 0 stayed where the potentials put them, and those tagged 2 moved as one body. The undoped stacks' and crystalline oxides' values were calculated beforehand in the DFT code, with the same PAW files. A threshold shift is the vacuum step of a blank, which is the same stack with a layer of HfO₂, less this stack's.", "check_against_measurements": "This method missed its check: for six elements, differences between mean shifts were 0.32 V off, where 0.25 was allowed and predicting no change gives 0.44. That supports a large change's direction, and not its size. The other quantities are unchecked. No measured shift was compared for B. No measured shift was compared for Zr.", "limits": "There is no silicon channel, gate metal or fixed charge, and the layer was put at the interface by hand. The potentials have no explicit long-range electrostatics. PET-MAD's energies favour large dipoles more than r²SCAN's do, so it probably exaggerates differences between layers. The slab's free faces can set its gap. The melt's height is fixed by an assumed volume for each oxide, which the added thickness mostly repeats.", "note": "This is one small glass. Its step scatters from glass to glass by 0.6 to 1.2 V, depending on the layer, so only the mean of many is a prediction. A state's shares are as the DFT code divides it among the atoms, and another division would give other shares.", "zero_of_the_shifts": "The blank only adds HfO₂ to HfO₂, which should shift nothing, yet its vacuum step lies 0.26 ± 0.05 V from that of the stack with no layer, for an unknown cause. So the zero of these shifts is unsure by about that much, and those from the blank were mostly more negative than the measured ones. This layer's mean shift is negative from the blank and positive from the stack with no layer, so the calculation doesn't show which way it moves a threshold.", "threshold_shift_of_all_cells_V": {"mean": -0.106, "standard_error": 0.074, "cells": 128, "mean_from_the_stack_with_no_layer": 0.158}, "r2SCAN": {"vacuum_step_hafnia_less_silica_eV": -1.24, "slab_gap_eV": 4.245, "highest_filled_state_shares": {"Si": 0.0, "O": 0.95, "Hf": 0.04, "Zr": 0.0, "B": 0.0}, "lowest_empty_state_shares": {"Si": 0.0, "O": 0.41, "Hf": 0.42, "Zr": 0.16, "B": 0.0}, "threshold_shift_V": -0.239, "largest_force_left_eV_per_angstrom": 0.085, "dopants": {"B": {"effective_coordination_number": 3.28, "oxygen_bond_angstrom": 1.415, "share_of_its_oxygens_on_Si": 0.29, "share_of_its_oxygens_on_Hf": 0.86}, "Zr": {"effective_coordination_number": 4.67, "oxygen_bond_angstrom": 2.046, "share_of_its_oxygens_on_Si": 0.29, "share_of_its_oxygens_on_Hf": 0.71}}, "Si_O_Si_bridges": 43, "oxygens_on_one_Si": 10, "O_O_bonds": 0}, "structure_from_the_learned_potentials": {"cell_angstrom": [10.5, 10.5, 29.0], "elements": "Si O Si O O O O O O Si O O Si O O O Si O O O Si O O O Si O O O O O Si O Si Si Si Si Si Si O O O O O Si Si O O O Si O O Si O Si Si O O Si O Si O O O O Si O O O O O Si O O Hf O O O O O O O O Hf Hf O Hf O O Hf O O O O O O O O O Hf Hf Hf Hf Hf Hf Hf O Hf O O O O O Hf Hf Hf Hf O O O Hf O O O Hf O O O Hf O O O O O Hf Hf O O O O Hf O Hf O O O O Zr O O Zr O Zr O Zr O Zr O O O O O O Zr B O B O", "tags": "00101001100001000111111100000101000011100011011011010110011001000110111021122122111211212121211222121211122111121121221122221122221212211212122111111111111111111111111", "positions_angstrom": [[4.132, 8.754, 5.91], [2.688, 8.373, 5.208], [9.978, 8.294, 13.373], [7.721, 10.191, 6.271], [8.676, 8.243, 12.365], [3.812, 10.216, 6.518], [1.936, 1.716, 6.028], [4.048, 2.931, 10.151], [5.674, 9.022, 10.35], [5.612, 3.394, 6.622], [0.353, 2.418, 8.118], [10.269, 0.332, 6.624], [8.254, 7.881, 8.445], [9.262, 2.898, 10.321], [8.756, 3.938, 7.88], [3.432, 5.638, 8.328], [9.342, 2.672, 8.712], [1.759, 1.864, 10.668], [4.023, 8.226, 12.365], [6.139, 1.366, 9.953], [4.574, 7.912, 10.879], [6.355, 3.997, 10.721], [7.962, 1.717, 12.332], [1.467, 6.44, 10.074], [0.407, 1.832, 6.58], [3.043, 1.366, 8.298], [9.001, 9.326, 8.428], [4.945, 4.82, 6.198], [0.233, 7.231, 5.53], [0.763, 8.028, 12.357], [9.237, 6.753, 5.968], [3.466, 7.942, 9.714], [8.638, 3.799, 6.254], [2.546, 6.866, 8.953], [3.883, 5.871, 6.773], [1.753, 7.31, 6.055], [0.907, 6.572, 11.594], [6.709, 1.19, 13.172], [3.873, 0.35, 10.594], [9.83, 2.774, 5.753], [2.514, 5.866, 5.878], [5.71, 3.415, 8.226], [2.502, 3.061, 13.079], [1.599, 1.901, 12.288], [7.04, 8.724, 6.052], [5.226, 4.707, 13.038], [6.674, 7.548, 17.876], [8.46, 1.379, 8.234], [5.615, 2.919, 9.753], [0.028, 2.073, 12.528], [4.424, 7.41, 6.798], [8.474, 6.95, 11.408], [5.634, 8.903, 5.248], [5.976, 5.25, 11.682], [9.16, 2.732, 11.962], [9.16, 6.843, 7.591], [8.917, 5.226, 5.54], [3.139, 1.611, 9.885], [7.992, 7.316, 9.921], [3.354, 1.25, 6.729], [6.888, 8.104, 7.574], [9.852, 6.106, 11.386], [7.098, 3.296, 5.957], [4.581, 2.198, 6.218], [8.854, 0.055, 7.384], [2.257, 0.638, 13.048], [6.027, 0.06, 12.263], [1.863, 7.658, 7.675], [7.35, 6.017, 12.169], [5.135, 6.371, 10.908], [5.467, 0.085, 10.756], [8.114, 7.74, 5.305], [9.161, 1.531, 23.738], [8.872, 1.398, 18.468], [6.888, 5.116, 20.096], [6.352, 1.528, 23.788], [9.162, 5.033, 23.735], [7.591, 1.67, 20.12], [1.422, 3.279, 21.976], [3.917, 8.529, 23.739], [5.504, 4.944, 17.273], [9.294, 6.637, 17.953], [5.54, 6.692, 16.387], [10.456, 10.278, 23.364], [9.92, 1.379, 16.643], [0.995, 3.237, 19.702], [3.912, 1.536, 23.734], [10.045, 3.428, 18.322], [7.79, 1.53, 22.265], [7.53, 10.301, 17.485], [3.953, 6.778, 21.779], [1.836, 0.051, 17.959], [9.168, 8.531, 23.738], [10.049, 8.67, 16.674], [4.496, 0.17, 19.401], [3.909, 5.033, 23.739], [6.351, 5.029, 23.789], [3.947, 3.286, 21.779], [6.421, 3.232, 19.702], [5.206, 6.78, 23.364], [6.093, 7.053, 19.778], [2.541, 5.031, 22.263], [0.521, 3.15, 16.522], [8.497, 8.463, 18.212], [2.524, 6.773, 19.318], [6.672, 3.28, 21.975], [10.459, 6.78, 23.36], [8.921, 4.028, 12.878], [4.348, 6.763, 18.73], [1.63, 6.691, 17.633], [3.914, 6.55, 14.944], [9.198, 3.278, 21.781], [5.79, 3.214, 16.641], [3.393, 1.612, 14.406], [7.789, 5.03, 22.264], [3.372, 1.42, 18.303], [9.201, 10.278, 21.78], [1.103, 5.03, 23.786], [9.571, 4.648, 15.861], [0.96, 10.315, 19.733], [1.102, 1.529, 23.792], [6.358, 8.531, 23.79], [6.676, 10.279, 21.972], [5.202, 3.28, 23.362], [7.324, 2.773, 17.843], [6.712, 3.756, 14.814], [6.677, 6.781, 21.978], [5.209, 10.278, 23.363], [1.425, 10.28, 21.976], [3.952, 10.276, 21.782], [2.094, 8.598, 20.14], [9.202, 6.781, 21.778], [2.014, 8.958, 15.242], [2.544, 8.531, 22.265], [2.538, 1.53, 22.265], [2.326, 1.557, 20.14], [2.052, 4.984, 20.131], [1.428, 6.782, 21.97], [2.022, 2.998, 17.972], [10.452, 3.278, 23.365], [4.706, 1.367, 16.609], [7.794, 8.53, 22.266], [1.109, 8.528, 23.788], [7.753, 8.249, 20.081], [1.59, 4.666, 15.525], [4.344, 3.527, 14.94], [6.036, 10.357, 16.116], [5.078, 8.639, 15.971], [4.781, 2.886, 18.704], [2.867, 4.957, 14.094], [5.486, 2.302, 13.313], [0.02, 6.632, 16.491], [7.023, 6.466, 15.185], [3.676, 8.584, 14.316], [7.087, 0.657, 14.655], [8.375, 5.206, 14.393], [9.803, 6.955, 14.379], [10.362, 1.557, 19.919], [1.814, 1.64, 15.633], [10.086, 9.689, 14.15], [4.454, 10.446, 14.475], [9.686, 9.955, 18.939], [0.556, 10.205, 15.831], [5.529, 3.603, 13.962], [1.82, 5.715, 12.602], [4.596, 9.873, 20.466], [5.141, 8.677, 20.525]]}, "structure_after_r2SCAN": {"cell_angstrom": [10.5, 10.5, 29.0], "elements": "Si O Si O O O O O O Si O O Si O O O Si O O O Si O O O Si O O O O O Si O Si Si Si Si Si Si O O O O O Si Si O O O Si O O Si O Si Si O O Si O Si O O O O Si O O O O O Si O O Hf O O O O O O O O Hf Hf O Hf O O Hf O O O O O O O O O Hf Hf Hf Hf Hf Hf Hf O Hf O O O O O Hf Hf Hf Hf O O O Hf O O O Hf O O O Hf O O O O O Hf Hf O O O O Hf O Hf O O O O Zr O O Zr O Zr O Zr O Zr O O O O O O Zr B O B O", "tags": "00101001100001000111111100000101000011100011011011010110011001000110111021122122111211212121211222121211122111121121221122221122221212211212122111111111111111111111111", "positions_angstrom": [[4.132, 8.754, 5.91], [2.688, 8.373, 5.208], [10.001, 8.353, 13.25], [7.721, 10.191, 6.271], [8.675, 8.291, 12.273], [3.812, 10.216, 6.518], [1.936, 1.716, 6.028], [4.086, 2.899, 10.172], [5.724, 9.006, 10.223], [5.612, 3.394, 6.622], [0.353, 2.418, 8.118], [10.269, 0.332, 6.624], [8.254, 7.881, 8.445], [9.309, 2.901, 10.304], [8.756, 3.938, 7.88], [3.432, 5.638, 8.328], [9.342, 2.672, 8.712], [1.779, 1.796, 10.644], [4.145, 8.156, 12.266], [6.178, 1.347, 9.889], [4.648, 7.886, 10.766], [6.437, 3.97, 10.663], [8.005, 1.724, 12.274], [1.447, 6.419, 10.026], [0.407, 1.832, 6.58], [3.043, 1.366, 8.298], [9.001, 9.326, 8.428], [4.945, 4.82, 6.198], [0.233, 7.231, 5.53], [0.778, 8.065, 12.235], [9.237, 6.753, 5.968], [3.466, 7.953, 9.686], [8.638, 3.799, 6.254], [2.546, 6.866, 8.953], [3.883, 5.871, 6.773], [1.753, 7.31, 6.055], [0.898, 6.587, 11.533], [6.752, 1.169, 13.08], [3.93, 0.33, 10.585], [9.83, 2.774, 5.753], [2.514, 5.866, 5.878], [5.71, 3.415, 8.226], [2.556, 3.013, 12.983], [1.612, 1.854, 12.254], [7.04, 8.724, 6.052], [5.196, 4.681, 12.87], [6.754, 7.569, 17.637], [8.46, 1.379, 8.234], [5.644, 2.895, 9.734], [0.058, 2.09, 12.527], [4.424, 7.41, 6.798], [8.471, 6.968, 11.37], [5.634, 8.903, 5.248], [6.012, 5.245, 11.568], [9.2, 2.74, 11.928], [9.16, 6.843, 7.591], [8.917, 5.226, 5.54], [3.173, 1.584, 9.881], [7.962, 7.295, 9.895], [3.354, 1.25, 6.729], [6.888, 8.104, 7.574], [9.843, 6.124, 11.349], [7.098, 3.296, 5.957], [4.581, 2.198, 6.218], [8.854, 0.055, 7.384], [2.235, 0.588, 13.036], [6.138, 0.004, 12.166], [1.863, 7.658, 7.675], [7.348, 6.032, 12.128], [5.21, 6.346, 10.728], [5.528, 0.054, 10.68], [8.114, 7.74, 5.305], [9.248, 1.544, 23.448], [8.886, 1.294, 18.222], [6.989, 5.135, 19.84], [6.439, 1.542, 23.498], [9.249, 5.046, 23.446], [7.64, 1.689, 19.85], [1.509, 3.293, 21.686], [4.004, 8.543, 23.449], [5.79, 4.87, 17.181], [9.384, 6.613, 17.711], [5.52, 6.63, 16.293], [10.543, 10.291, 23.075], [10.001, 1.405, 16.446], [1.047, 3.275, 19.466], [3.999, 1.549, 23.444], [10.144, 3.591, 18.095], [7.876, 1.544, 21.975], [7.594, 10.278, 17.292], [4.04, 6.792, 21.489], [1.854, 0.008, 17.712], [9.255, 8.545, 23.449], [10.125, 8.686, 16.469], [4.486, 0.127, 19.068], [3.996, 5.047, 23.45], [6.438, 5.042, 23.499], [4.034, 3.3, 21.489], [6.503, 3.268, 19.382], [5.293, 6.793, 23.075], [6.18, 7.064, 19.532], [2.628, 5.044, 21.973], [0.546, 3.187, 16.351], [8.588, 8.424, 17.965], [2.642, 6.794, 19.077], [6.759, 3.294, 21.686], [10.546, 6.793, 23.07], [8.952, 4.067, 12.771], [4.458, 6.738, 18.403], [1.737, 6.755, 17.42], [3.959, 6.483, 14.818], [9.285, 3.292, 21.492], [5.897, 3.172, 16.396], [3.509, 1.558, 14.281], [7.876, 5.044, 21.975], [3.362, 1.43, 17.987], [9.288, 10.292, 21.491], [1.189, 5.044, 23.496], [9.625, 4.679, 15.662], [1.011, 10.321, 19.498], [1.189, 1.542, 23.502], [6.445, 8.545, 23.5], [6.762, 10.292, 21.683], [5.288, 3.294, 23.073], [7.433, 2.708, 17.561], [6.757, 3.763, 14.58], [6.764, 6.795, 21.688], [5.296, 10.292, 23.073], [1.512, 10.294, 21.687], [4.039, 10.29, 21.492], [2.194, 8.615, 19.868], [9.289, 6.795, 21.489], [2.015, 8.85, 15.057], [2.631, 8.545, 21.975], [2.625, 1.544, 21.976], [2.386, 1.558, 19.864], [2.161, 5.003, 19.859], [1.515, 6.795, 21.681], [2.081, 3.035, 17.76], [10.539, 3.292, 23.075], [4.765, 1.342, 16.351], [7.88, 8.544, 21.976], [1.196, 8.542, 23.498], [7.826, 8.246, 19.83], [1.636, 4.711, 15.388], [4.398, 3.526, 14.803], [6.047, 10.274, 15.984], [5.033, 8.584, 15.871], [4.853, 2.817, 18.442], [2.911, 4.922, 13.952], [5.495, 2.263, 13.172], [0.133, 6.644, 16.266], [7.001, 6.481, 15.042], [3.714, 8.511, 14.193], [7.102, 0.69, 14.583], [8.378, 5.26, 14.265], [9.827, 7.011, 14.236], [10.422, 1.57, 19.583], [1.998, 1.617, 15.583], [10.123, 9.758, 13.994], [4.525, 10.358, 14.291], [9.743, 9.905, 18.74], [0.665, 10.218, 15.658], [5.546, 3.593, 13.789], [1.822, 5.732, 12.528], [4.628, 9.873, 20.155], [5.195, 8.683, 20.236]]}, "run_times": ["melt and quench of 2 cells with the learned potential PET-MAD, 64 runs (167 atoms): 2,121 to 6,222 s each on 4 vCPUs (AMD EPYC, Intel Xeon).", "r²SCAN relaxation, 128 runs (167 atoms): 126 to 1,137 s each on 16 vCPUs (AMD EPYC, Intel Xeon).", "HSE06 single point, 4 runs (167 atoms): 639 to 1,405 s each on 16 vCPUs (AMD EPYC, Intel Xeon)."]}